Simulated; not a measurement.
{"formula": "Sr5Pt2Ag", "space_group": "I4/mcm", "property": "relaxed structure and formation energy", "method": {"name": "r²SCAN", "program": "our DFT code", "known_error": "On alloys and other crystals with few anions or none in our tests, it missed measured formation enthalpies by 0.05 eV per atom and volumes by 1.5% on average."}, "notes": ["A learned potential took the relaxation's first steps, and DFT finished it. No distortion of lower symmetry was looked for, except any that an order of spins or orbitals brings, so the crystal may be unstable against one.", "The values with spin–orbit coupling rest on a further run, with no atom moved. All the others leave it out. In our tests on six compounds, our DFT code and VASP differed by 0.01 eV per atom on average in the coupling's effect on the formation energy.", "The hull is built from a list of measured and predicted phases of these elements, in the same method. Most of those were relaxed by a learned potential and then loosely by DFT, which in a few left the potential's cell as it was.", "In our tests the cohesive energies of 22 transition metals missed by 0.4 eV per atom on average, and a compound carries its elements' errors in proportion.", "The states at the Fermi level are averaged over about 0.1 eV.", "A label such as Sr1 counts that element's sites, in the structure's order.", "The formation energy is relative to fcc Sr (ferromagnetic in r²SCAN, unlike the real metal; the moments lower it by about 8 meV per atom), fcc Pt and fcc Ag.", "Our list of phases has no other structure of this formula, so none was compared."], "structure": {"cell": {"a": 8.2, "c": 15.389}, "sites": [["Sr", "4c", 0, 0, 0], ["Sr", "16l", 0.1695, 0.6695, 0.1333], ["Pt", "8h", 0.3758, 0.8758, 0], ["Ag", "4a", 0, 0, 0.25]], "relaxed_in": "r²SCAN", "before_relaxation": {"source": "a guess, made by putting other elements into another crystal's structure, and relaxing or resizing it with learned potentials", "space_group": "I4/mcm", "cell": {"a": 8.156, "c": 15.295}, "sites": [["Sr", "4c", 0, 0, 0], ["Sr", "16l", 0.169, 0.669, 0.1348], ["Pt", "8h", 0.3764, 0.8764, 0], ["Ag", "4a", 0, 0, 0.25]]}}, "values": {"formation_energy_eV_per_atom": -0.605, "energy_above_hull_meV_per_atom": 2, "cohesive_energy_eV_per_atom": 3.51, "band_gap_eV": 0.0, "states_at_fermi_level_per_eV_per_atom": 0.62, "unenhanced_sommerfeld_coefficient_mJ_per_K2_per_mol_of_atoms": 1.46, "density_g_per_cm3": 6.01, "volume_Å3_per_atom": 32.33, "magnetic_order": "none", "formation_energy_with_spin_orbit_eV_per_atom": -0.576, "band_gap_with_spin_orbit_eV": 0.0, "states_at_fermi_level_with_spin_orbit_per_eV_per_atom": 0.63, "dimensions_of_bonding": 3, "is_polar": false, "nearest_neighbours_Å": {"Pt–Pt": 2.88, "Sr–Pt": 3.15, "Sr–Ag": 3.54}, "neighbours": {"Sr1": "4 Pt at 3.25 Å, 8 Sr at 3.67 Å and 2 Ag at 3.85 Å", "Sr2": "3 Pt (1 at 3.15 and 2 at 3.19 Å), 2 Ag at 3.54 Å and 5 Sr at 3.67 to 4.10 Å", "Pt": "1 Pt at 2.88 Å and 8 Sr (2 at 3.15, 4 at 3.19 and 2 at 3.25 Å)", "Ag": "10 Sr (8 at 3.54 and 2 at 3.85 Å)"}, "lowest_mixture_of_other_formulas": [{"formula": "Sr2Pt", "space_group": "Fm-3m", "share_of_atoms": 0.75, "formation_energy_eV_per_atom": -0.714, "structure_is_from": "Alexandria"}, {"formula": "SrAg", "space_group": "Pnma", "share_of_atoms": 0.25, "formation_energy_eV_per_atom": -0.289, "structure_is_from": "the Materials Project"}], "energy_above_that_mixture_meV_per_atom": 2}, "notes_on_the_results": {"notes": ["The relaxed crystal is itself among the listed phases, one built by analogy with a form of Sr₅AgAu₂.", "No lower state came from starting with parallel spins."]}, "run_times": {"relaxation_and_ground_state": ["The learned potential PET-MAD, first guess at the structure, which DFT may not use (16 atoms): 11 s on 4 vCPUs (AMD EPYC).", "Our DFT code, r²SCAN single point, 4 runs (16 atoms): from 15 s (75 k-points, light settings) to 1.7 min (75 k-points, spin-polarised, light settings) on 4 vCPUs (Intel Xeon), summing to 3.5 min.", "Our DFT code, r²SCAN single point (16 atoms, 200 k-points): 25 s on 16 vCPUs (Intel Xeon).", "Our DFT code, r²SCAN relaxation, 2 runs (16 atoms, 75 k-points, spin-polarised, 4 steps): 66 s to 3.0 min each on 16 vCPUs (Intel Xeon).", "Our DFT code, r²SCAN single point with band energies (16 atoms, 5×5×5 k-mesh, bands at 61 k-points): 45 s on 16 vCPUs (Intel Xeon).", "Our DFT code, r²SCAN single point with density of states (16 atoms, 75 k-points, 600-point k-mesh for the density of states): 17 s on 16 vCPUs (Intel Xeon).", "Our DFT code, r²SCAN+SOC single point with density of states (16 atoms, 75 k-points, 600-point k-mesh for the density of states): 3.9 min on 16 vCPUs (Intel Xeon).", "Together these used 2.8 vCPU-hours."]}}